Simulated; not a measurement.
{"formula": "Mn2Ni9Ge", "space_group": "P4/mmm", "property": "relaxed structure and formation energy", "method": {"name": "r²SCAN", "program": "dft", "known_error": "On magnetic metals in our tests, it missed measured formation enthalpies by 0.08 eV per atom and volumes by 2% on average. Its competing phases and elements may have used any of our builds. Put on one zero, their energies agreed within 0.13 meV per atom in nine of ten, but about one magnetic run in fifty ended in another state."}, "notes": ["A learned potential took the relaxation's first steps, and DFT finished it. No distortion of lower symmetry was looked for, except any that an order of spins or orbitals brings, so the crystal may be unstable against one.", "The hull is built from a list of measured and predicted phases of these elements, in the same method. Most of those were relaxed by a learned potential and then loosely by DFT, which in a few left the potential's cell as it was.", "In our tests the cohesive energies of 22 transition metals missed by 0.4 eV per atom on average, and a compound carries its elements' errors in proportion.", "The states at the Fermi level are averaged over about 0.1 eV.", "A label such as Ni1 counts that element's sites, in the structure's order.", "The formation energy is relative to antiferromagnetic δ-Mn (lower in r²SCAN than its usual form), ferromagnetic fcc Ni and diamond Ge.", "Our list of phases has no other structure of this formula, so none was compared.", "r²SCAN can give a metal moments that are too large, or that the real one lacks, and can choose the wrong order."], "structure": {"cell": {"a": 3.553, "c": 10.592}, "sites": [["Mn", "2g", 0, 0, 0.3336], ["Ni", "1c", 0.5, 0.5, 0], ["Ni", "2e", 0, 0.5, 0.5], ["Ni", "2h", 0.5, 0.5, 0.3313], ["Ni", "4i", 0, 0.5, 0.1649], ["Ge", "1a", 0, 0, 0]], "relaxed_in": "r²SCAN", "before_relaxation": {"source": "a calculated one from the Alexandria database", "space_group": "P4/mmm", "cell": {"a": 3.575, "c": 10.679}, "sites": [["Mn", "2g", 0, 0, 0.3339], ["Ni", "1c", 0.5, 0.5, 0], ["Ni", "2e", 0, 0.5, 0.5], ["Ni", "2h", 0.5, 0.5, 0.3321], ["Ni", "4i", 0, 0.5, 0.1665], ["Ge", "1a", 0, 0, 0]]}}, "values": {"formation_energy_eV_per_atom": -0.211, "energy_above_hull_meV_per_atom": 6, "cohesive_energy_eV_per_atom": 4.56, "band_gap_eV": 0.0, "states_at_fermi_level_per_eV_per_atom": 0.51, "unenhanced_sommerfeld_coefficient_mJ_per_K2_per_mol_of_atoms": 1.2, "density_g_per_cm3": 8.83, "volume_Å3_per_atom": 11.14, "magnetic_order": "ferromagnetic", "kind_of_order_is_decided_in_this_method": true, "net_moment_μB_per_formula_unit": 12.01, "dimensions_of_bonding": 3, "is_polar": false, "nearest_neighbours_Å": {"Ni–Ge": 2.49, "Ni–Ni": 2.49, "Mn–Ni": 2.5}, "neighbours": {"Mn": "12 Ni (4 at 2.50, 4 at 2.51 and 4 at 2.52 Å) [cuboctahedron]", "Ni1": "8 Ni at 2.49 Å and 4 Ge at 2.51 Å [cuboctahedron]", "Ni2": "4 Mn at 2.50 Å and 8 Ni (4 at 2.51 and 4 at 2.52 Å) [cuboctahedron]", "Ni3": "8 Ni (4 at 2.50 and 4 at 2.52 Å) and 4 Mn at 2.51 Å [cuboctahedron]", "Ni4": "8 Ni (2 at 2.49, 2 at 2.50 and 4 at 2.51 Å), 2 Ge at 2.49 Å and 2 Mn at 2.52 Å [cuboctahedron]", "Ge": "12 Ni (8 at 2.49 and 4 at 2.51 Å) [cuboctahedron]"}, "shortest_distances_of_other_pairs_Å": {"Mn–Mn": 3.53, "Mn–Ge": 3.53, "Ge–Ge": 3.55}, "lowest_mixture_of_other_formulas": [{"formula": "MnNi3", "space_group": "Pm-3m", "share_of_atoms": 0.667, "formation_energy_eV_per_atom": -0.203, "structure_is_from": "the Materials Project"}, {"formula": "Ni3Ge", "space_group": "Pm-3m", "share_of_atoms": 0.333, "formation_energy_eV_per_atom": -0.244, "structure_is_from": "the Materials Project"}], "energy_above_that_mixture_meV_per_atom": 6}, "notes_on_the_results": {"notes": ["The relaxed crystal is itself among the listed phases, one from Alexandria."]}, "run_times": {"relaxation_and_ground_state": ["The learned potential PET-OMat, first guess at the structure, which DFT may not use (12 atoms): 9 s on 4 vCPUs (AMD EPYC).", "r²SCAN single point, 6 runs (12 atoms, spin-polarised): from 13 s (100 k-points) to 29 s (324 k-points, light settings) on 4 vCPUs (AMD EPYC), summing to 2.3 min.", "r²SCAN single point, 13 runs (spin-polarised): from 13 s (24 atoms, 162 k-points, light settings) to 2.1 min (48 atoms, 96 k-points, light settings) on 16 vCPUs (AMD EPYC), summing to 8.4 min.", "r²SCAN relaxation, 2 runs (spin-polarised, 5 steps): 15 s (12 atoms, 288 k-points) and 51 s (24 atoms, 144 k-points) on 16 vCPUs (AMD EPYC).", "r²SCAN single point with band energies (12 atoms, 726 k-points, bands at 164 k-points, spin-polarised): 23 s on 16 vCPUs (AMD EPYC).", "Together these used 2.8 vCPU-hours."]}}